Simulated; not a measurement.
{"formula": "La3NiSn3", "space_group": "C2/m", "property": "plasma frequency and Fermi velocity", "method": {"name": "r²SCAN", "program": "The DFT code and BoltzTraP2 26.3.1", "known_error": "In our tests on 28 metals, its plasma frequencies missed the measured ones by 13% in the median and were mostly too high, most of all in the magnets Fe and FeSn, at 1.7 and 2.6 times the measured."}, "notes": ["BoltzTraP2 interpolated the bands from 1030 irreducible k-points. The sums over the Fermi surface are at 300 K, without spin–orbit coupling. The plasma frequency is Drude's, unscreened. All electrons are taken to have one mean free path λ, which isn't calculated. Correlations that make electrons heavier are left out.", "These are the figures of the magnetic order that is given, and can change much with that order."], "caution": "The crystal's structure or ground state is in some doubt; see the notes after the results.", "values": {"plasma_frequency_eV": 1.59, "rms_fermi_velocity_1e5_m_per_s": 2.06, "resistivity_times_mean_free_path_1e-16_ohm_m2": 46.6, "lowest_plasma_frequency_eV": 1.48, "highest_plasma_frequency_eV": 1.69, "resistivity_times_mean_free_path_along_best_axis_1e-16_ohm_m2": 45.8, "resistivity_times_mean_free_path_along_worst_axis_1e-16_ohm_m2": 47.7, "spin_polarisation_of_current_percent": 26}, "structure": {"cell": {"a": 11.706, "b": 4.635, "c": 15.551, "beta": 110.53}, "sites": [["La", "4i", 0.0256, 0, 0.3875], ["La", "4i", 0.0999, 0, 0.9201], ["La", "4i", 0.2488, 0, 0.2389], ["Ni", "4i", 0.2542, 0, 0.6085], ["Sn", "4i", 0.3383, 0, 0.4622], ["Sn", "4i", 0.3808, 0, 0.9219], ["Sn", "4i", 0.4551, 0, 0.7556]], "relaxed_in": "r²SCAN", "starting_structure": "a calculated one from the Alexandria database"}, "ground_state": {"method": "r²SCAN", "program": "dft", "energy_above_hull_meV_per_atom": 26, "magnetic_order": "ferromagnetic", "kind_of_order_is_decided_in_this_method": false}, "notes_on_the_results": {"notes": ["The plasma frequency is 1.69 eV along b, 1.60 at 4° from a and 1.48 at 4° from the normal to the ab plane, with a root mean square of 1.59.", "The resistivity times λ is 45.8 × 10⁻¹⁶ Ω m² along b, 46.4 at 5° from [10−1] and 47.7 at 22° from [101], with a harmonic mean of 46.6.", "The mean plasma frequency is 1.27 eV for the majority spin and 0.97 eV for the minority spin, which add in squares. In these sums the two spins have 0.23 and 0.41 states per eV and atom, with root-mean-square velocities of 2.72 and 1.57 × 10⁵ m/s. With one relaxation time, the current's spin polarisation is 26%, in favour of the majority spin.", "The remaining notes are on the crystal's structure and ground state.", "The magnetic order is undecided, since the lowest states are too close to rank with confidence. DFT often gives a metal weak moments that the real one lacks, so this one's may not be real."]}, "run_times": {"this_property": ["r²SCAN single point with band energies, 8 runs (14 atoms, 300 k-points, spin-polarised): from 1.7 min (bands at 64 k-points) to 4.7 min (bands at 515 k-points) on 16 vCPUs (AMD EPYC), summing to 26 min.", "BoltzTraP2, band interpolation and Boltzmann transport, 4 runs (14 atoms, 18 bands): from 3 s (64 irreducible k-points) to 7 s (1,030 irreducible k-points) on 4 vCPUs (Intel Xeon), summing to 18 s.", "Together these used 7.1 vCPU-hours."]}}